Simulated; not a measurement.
{"formula": "Pd7P3", "space_group": "R-3", "property": "optical response and colour of a metal", "method": {"name": "r²SCAN", "program": "dft", "known_error": "In our tests on 21 metals, its reflectance near 633 nm missed the measured one by 4 percentage points in the median, but by 19 to 28 in copper, TiN and AuAl₂, and in an earlier test by 38 in VN."}, "notes": ["The spectrum is that of independent particles, without local fields or spin–orbit coupling. The free electrons' damping isn't calculated, but taken as 0.1 eV. The transitions between bands are smeared by 0.1 eV, and their lifetimes, which would smooth peaks and dips, are left out.", "A reflectance is a flat surface's at normal incidence, and the colour is that of its mirror reflection in daylight. They and ε are means over polarisations. The film is free-standing and has that mean ε, and the sunlight is AM1.5G. The sphere is far smaller than the wavelength, and a value for a range is a mean over photon energy.", "The lowest plasmon is taken as the first energy at which ε₁ rises through zero with an ε₂ under 2, or under 5 if that zero is sharp. The strongest peak of energy loss can lie far higher. Over 8 eV ε₁ often grazes zero, so the plasmon can be many eV wide, and another zero could have counted. Its energy hasn't been tested against measurement."], "values": {"unscreened_plasma_energy_of_free_electrons_eV": 2.94, "least_unscreened_plasma_energy_over_polarisations_eV": 2.88, "polarisation_of_plasmon_and_onset": "none, as they are those of the mean ε", "lowest_plasmon_eV": 18.44, "interband_onset_eV": null, "reflectance_percent": {"450 nm": 41, "550 nm": 49, "633 nm": 55, "650 nm": 55}, "permittivity_at_633_nm": {"ε1": -3.2, "ε2": 16}, "interband_ε2": {"0.5 eV": 71, "0.75 eV": 53, "1 eV": 41, "1.25 eV": 29, "1.5 eV": 23, "2 eV": 15, "3 eV": 9.7, "5 eV": 7.8}, "plasmonic_quality_−ε1/ε2_at_633_nm": 0.2, "colour_CIELAB": {"L*": 76, "a*": 1, "b*": 9, "C*": 9}, "sunlight_absorbed_by_an_opaque_piece_percent": 43, "daylight_through_a_10_nm_film_percent": 32, "width_of_hyperbolic_range_eV": 0.0, "absorption_of_a_small_sphere_in_water_um2_per_um3": {"400 to 700 nm": 20, "700 to 1350 nm": 5.6}, "mean_interband_ε2_from_800_to_2500_nm": 42}, "structure": {"cell": {"a": 11.984, "c": 7.126}, "sites": [["Pd", "6c", 0, 0, 0.1989], ["Pd", "18f", 0.0307, 0.2364, 0.3818], ["Pd", "18f", 0.072, 0.5736, 0.6516], ["P", "18f", 0.0089, 0.1931, 0.7177]], "relaxed_in": "r²SCAN", "starting_structure": "a calculated one from the Materials Project"}, "ground_state": {"method": "r²SCAN", "program": "dft", "energy_above_hull_meV_per_atom": 5, "magnetic_order": "none"}, "notes_on_the_results": {"notes": ["The free electrons' plasma energy is 2.94 eV (2.9 across c and 3.1 along c). The mean ε₁ first rises through zero at 2.68 eV, but with an ε₂ of 10 that is too damped to count as a plasmon. The lowest zero that is sharp, or has little loss, is the plasmon at 18.44 eV.", "The mean ε₂ of the transitions between bands is already over 1 at 0.3 eV, the lowest energy that is looked at, so no onset is given. A clear window, in which it stays under 1 just above the plasmon, is looked for only where the plasmon lies under 5 eV.", "The absorption of a small sphere of it in water has no strong, clear peak between 0.5 and 5 eV, but rises to 58 μm² per μm³ by 5 eV. The sphere's plasmon needs ε₁ near −3.5 and a small ε₂.", "From 5.31 eV to 5.79 eV, ε₁ is negative for one polarisation and positive for another, and that is the widest of several such stretches. But to count as hyperbolic it has to be larger in size than ε₂ in both, and no such range is 0.05 eV wide. Within that stretch it comes nearest at 5.44 eV, where ε is −0.56 + 6.8i across c and 0.25 + 6.3i along c.", "The remaining notes are on the crystal's structure and ground state.", "The crystal's relaxation began in space group R3 with 20 atoms in the primitive cell, and ended within 0.03 Å of the higher symmetry of space group R-3."]}, "run_times": {"this_property": ["r²SCAN single point with independent-particle optics (20 atoms, 6×6×6 k-mesh, 160 empty bands): 90 min on 16 vCPUs (AMD EPYC)."]}}